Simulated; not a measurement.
{"formula": "La2Ni2In", "space_group": "P4/mbm", "property": "plasma frequency and Fermi velocity", "method": {"name": "r²SCAN", "program": "The DFT code and BoltzTraP2 26.3.1", "known_error": "In our tests on 28 metals, its plasma frequencies missed the measured ones by 13% in the median and were mostly too high, most of all in the magnets Fe and FeSn, at 1.7 and 2.6 times the measured."}, "notes": ["BoltzTraP2 interpolated the bands from 2754 irreducible k-points. The sums over the Fermi surface are at 300 K, without spin–orbit coupling. The plasma frequency is Drude's, unscreened. All electrons are taken to have one mean free path λ, which isn't calculated. Correlations that make electrons heavier are left out.", "The remaining notes are on the crystal's structure and ground state.", "A real form can lie above another if it is made at high pressure or temperature. DFT can also misrank two forms, as r²SCAN puts rutile above anatase, and hcp Co above bcc."], "structure": {"cell": {"a": 7.615, "c": 3.889}, "sites": [["La", "4g", 0.1779, 0.6779, 0], ["Ni", "4h", 0.3834, 0.8834, 0.5], ["In", "2b", 0, 0, 0.5]], "relaxed_in": "r²SCAN", "starting_structure": "a calculated one from the Materials Project"}, "values": {"plasma_frequency_eV": 3.63, "rms_fermi_velocity_1e5_m_per_s": 4.05, "resistivity_times_mean_free_path_1e-16_ohm_m2": 16.0, "lowest_plasma_frequency_eV": 3.37, "highest_plasma_frequency_eV": 4.11, "resistivity_times_mean_free_path_along_best_axis_1e-16_ohm_m2": 13.1, "resistivity_times_mean_free_path_along_worst_axis_1e-16_ohm_m2": 17.9}, "ground_state": {"method": "r²SCAN", "program": "dft", "energy_above_hull_meV_per_atom": 16, "magnetic_order": "none"}, "notes_on_the_results": {"notes": ["The plasma frequency is 3.37 eV in the ab plane and 4.11 along c, with a root mean square of 3.63. On their own k-mesh, these sums have 0.69 states per eV and atom at the Fermi level.", "The resistivity times λ is 17.9 × 10⁻¹⁶ Ω m² in the ab plane and 13.1 along c, with a harmonic mean of 16.0.", "The remaining notes are on the crystal's structure and ground state.", "The crystal's relaxation began in space group Pbam with 10 atoms in the primitive cell, and ended within 0.03 Å of the higher symmetry of space group P4/mbm.", "The crystal lies 16 meV per atom above another structure of this formula, one built by analogy with a form of Sm₂Ni₂In, in space group Cmmm."]}, "run_times": {"this_property": ["r²SCAN single point with band energies, 11 runs (10 atoms, 192 k-points): from 12 s (bands at 72 k-points) to 51 s (bands at 1,069 k-points) on 16 vCPUs (AMD EPYC), summing to 5.2 min.", "BoltzTraP2, band interpolation and Boltzmann transport, 5 runs (10 atoms, 8 bands): from 3 s (72 irreducible k-points) to 44 s (2,754 irreducible k-points) on 4 vCPUs (AMD EPYC), summing to 63 s.", "Together these used 88 vCPU-minutes."]}}